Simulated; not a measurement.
{"material": "amorphous Si₆₄H₂₄C₁₂ at 2.079 g/cm³", "family": "covalent amorphous films", "design": {"base": "Si", "second": "H", "second_percent": 24, "third": "C", "third_percent": 12, "fourth": null, "fourth_percent": 0, "packing": 92}, "nominal_atomic_percent": {"C": 12.0, "H": 24.0, "Si": 64.0}, "method": "One cell of this glass, which learned potentials quenched from the melt and DFT then relaxed. One cell's values scatter about the glass's. Springs hindered gas molecules from forming while it was hot, and where there is Si they also hinder any O from bonding to C or H. The density is an input. So fast a quench leaves far more dangling bonds than a real film has, and the composition may really crystallise or unmix. VASP then calculated the cells in r²SCAN+rVV10 at one k-point, without spin. A cell counts as relaxed if no force is over 0.15 eV/Å. A learned potential proposes how the ions follow a strain or a field, and directions in which it slides are pinned. That can leave one cell's modulus a fifth too high. The moduli are Voigt's averages, an upper bound. Neighbours are counted within 0.4 Å of the sum of their covalent radii but not across four-membered rings, and their means are over the atoms other than hydrogen. The mean bond length averages each kind of bond's median, and leaves out bonds to hydrogen. The formation energy is from the elements' crystals and molecules, whose runs had their own cutoff and k-meshes, with no correction. The electrons' responses are plain r²SCAN's. The spectrum is of independent electrons on a finer mesh, with the empty bands raised by HSE06's shift. The index is at 633 nm, from ε∞ in a finite field, with that spectrum's dispersion. A defect's absorption can pull a cell's index below √ε∞.", "check_against_measurements": {"summary": "Against measurements on deposited films, at their measured densities, this method's mean error, and its root-mean-square error in a change, were: Young's modulus 15% high and 31% (9 cases, and 4 with no value); index 31% high and 76% (10 cases, and 7 with no value); dielectric constant κ 4% low and 23% (13 cases, and 1 with no value). Over amorphous materials of all sorts, they were 1% high and 2% for 50 bond lengths, and 1% high and 13% for 53 coordination numbers. The index did no better than predicting no change. No formation energy or thermal conductivity was compared.", "properties": {"Young's modulus": {"bar": "missed, with an error in a change of 31%, against a bar of 22% and 143% for predicting no change", "least_change_taken_as_resolved": "37%"}, "dielectric constant κ": {"bar": "missed, with an error in a change of 23%, against a bar of 15% and 40% for predicting no change", "least_change_taken_as_resolved": "27%"}, "mean bond length": {"bar": "missed, with an error in a change of 2.7% among films, against a bar of 2% and 22% for predicting no change", "least_change_taken_as_resolved": "4%"}, "mean coordination number": {"bar": "missed, with an error in a change of 13% (15% among films), against a bar of 10% and 69% for predicting no change", "least_change_taken_as_resolved": "17%"}}, "failed": {"refractive index": "an error in a change of 76%, against a bar of 3.5% and 18% for predicting no change"}}, "caution": "Some of these results are doubtful; see the notes after them.", "atoms_in_the_cell": {"C": 14, "H": 28, "Si": 75}, "density_g_per_cm3": 2.079, "youngs_modulus_gpa": 95.451, "mean_coordination": 3.921, "mean_bond_length_angstrom": 2.279, "formation_energy_ev_per_atom": 0.195, "pressure_gpa": -0.245, "bulk_modulus_gpa": 58.82, "shear_modulus_gpa": 38.816, "failures": [], "structure_from_the_learned_potential": {"cubic_cell_side_angstrom": 12.252, "positions_angstrom": {"C": [[7.915, 4.138, 11.593], [2.934, 6.489, 1.658], [4.977, 1.608, 1.626], [3.682, 11.586, 3.202], [6.524, 0.055, 3.869], [8.253, 10.59, 3.107], [10.303, 0.021, 1.979], [11.606, 2.974, 3.457], [8.675, 2.791, 1.875], [3.194, 7.747, 2.437], [5.705, 2.958, 1.432], [9.29, 0.789, 4.815], [6.952, 11.29, 3.106], [8.01, 5.505, 0.043]], "H": [[1.597, 9.033, 0.289], [8.454, 2.014, 2.6], [8.616, 5.421, 0.95], [9.435, 0.311, 1.382], [7.02, 5.806, 0.376], [8.482, 10.315, 2.073], [5.875, 3.48, 2.38], [9.348, 1.618, 4.099], [8.154, 9.629, 3.614], [10.81, 11.466, 1.446], [8.651, 3.752, 2.394], [9.676, 2.634, 1.482], [5.359, 0.873, 0.909], [12.158, 3.629, 4.123], [10.983, 0.863, 2.032], [7.421, 9.828, 5.49], [7.174, 4.198, 10.783], [5.067, 3.633, 0.85], [4.202, 8.122, 2.201], [3.92, 1.742, 1.364], [0.877, 0.542, 1.511], [11.213, 4.544, 5.956], [6.261, 10.912, 2.345], [11.796, 1.943, 3.742], [1.909, 2.337, 3.542], [11.929, 3.126, 2.429], [10.55, 3.211, 3.527], [6.519, 7.598, 0.556]], "Si": [[7.02, 6.679, 5.962], [5.036, 10.136, 12.071], [6.97, 5.842, 8.177], [0.064, 6.344, 3.163], [2.174, 8.416, 11.182], [2.069, 9.172, 1.796], [7.168, 10.816, 11.404], [4.875, 0.721, 3.31], [8.873, 6.905, 11.275], [10.223, 7.981, 1.5], [4.794, 1.424, 10.646], [7.148, 0.229, 7.634], [8.634, 8.982, 8.242], [3.847, 1.482, 6.62], [5.458, 6.834, 9.643], [6.962, 10.489, 9.003], [11.614, 4.444, 11.571], [3.128, 3.219, 10.751], [3.222, 10.374, 10.388], [0.168, 9.909, 7.358], [8.157, 8.664, 6.05], [1.874, 5.055, 2.04], [7.374, 2.776, 0.569], [11.31, 10.031, 4.277], [4.331, 8.069, 7.947], [5.412, 1.707, 8.358], [9.514, 3.585, 10.704], [7.454, 0.848, 5.275], [3.945, 5.194, 6.897], [12.223, 8.089, 10.542], [1.478, 2.773, 9.117], [9.387, 0.505, 8.192], [3.477, 6.73, 12.2], [8.946, 6.711, 8.991], [1.797, 2.589, 6.853], [10.241, 8.14, 5.215], [11.534, 0.169, 10.929], [9.897, 3.951, 6.358], [3.056, 0.041, 11.75], [3.472, 11.023, 1.507], [9.016, 9.205, 11.957], [3.711, 5.399, 10.357], [1.383, 3.496, 0.189], [11.096, 6.679, 12.016], [3.594, 11.396, 6.75], [10.889, 10.093, 10.681], [4.582, 2.548, 4.636], [5.91, 3.863, 7.494], [9.428, 1.269, 10.398], [2.075, 4.593, 5.716], [0.186, 0.928, 6.548], [2.684, 3.599, 3.741], [12.162, 4.515, 9.309], [0.403, 6.69, 8.681], [9.945, 4.619, 8.608], [10.217, 1.552, 6.279], [0.741, 11.123, 5.432], [8.313, 5.003, 4.885], [3.052, 8.059, 4.352], [1.912, 11.053, 8.424], [0.521, 0.627, 8.938], [5.454, 7.893, 11.816], [2.733, 6.472, 8.549], [10.361, 10.538, 8.416], [12.158, 8.695, 2.576], [0.998, 1.1, 0.131], [9.946, 6.507, 3.5], [4.699, 10.264, 8.497], [4.737, 7.13, 5.815], [1.222, 6.727, 5.151], [6.726, 3.183, 5.325], [12.035, 7.696, 6.703], [7.248, 0.918, 11.424], [2.977, 10.588, 4.581], [9.742, 11.604, 3.637]]}}, "structure_relaxed_by_dft": {"cubic_cell_side_angstrom": 12.252, "positions_angstrom": {"C": [[7.914, 4.138, 11.579], [3.005, 6.442, 1.675], [4.978, 1.58, 1.613], [3.659, 11.559, 3.193], [6.516, 0.038, 3.866], [8.265, 10.591, 3.094], [10.304, 0.03, 1.964], [11.6, 2.955, 3.469], [8.687, 2.827, 1.879], [3.201, 7.74, 2.437], [5.702, 2.941, 1.439], [9.282, 0.789, 4.819], [6.977, 11.318, 3.05], [8.005, 5.513, 0.024]], "H": [[1.507, 8.897, 0.292], [8.473, 2.048, 2.61], [8.604, 5.431, 0.943], [9.423, 0.308, 1.372], [7.008, 5.823, 0.35], [8.521, 10.259, 2.078], [5.877, 3.442, 2.403], [9.309, 1.619, 4.098], [8.159, 9.663, 3.667], [10.807, 11.461, 1.439], [8.653, 3.793, 2.398], [9.694, 2.683, 1.485], [5.365, 0.847, 0.889], [12.179, 3.601, 4.126], [10.987, 0.875, 2.0], [7.377, 9.841, 5.516], [7.175, 4.184, 10.76], [5.06, 3.632, 0.874], [4.208, 8.146, 2.216], [3.914, 1.717, 1.354], [0.877, 0.525, 1.522], [11.231, 4.574, 5.94], [6.323, 10.996, 2.225], [11.785, 1.916, 3.747], [1.89, 2.31, 3.569], [11.906, 3.109, 2.432], [10.545, 3.204, 3.567], [6.57, 7.663, 0.547]], "Si": [[7.009, 6.683, 5.974], [5.017, 10.114, 12.051], [7.003, 5.825, 8.182], [0.066, 6.323, 3.142], [2.199, 8.366, 11.179], [2.062, 9.15, 1.754], [7.163, 10.841, 11.411], [4.864, 0.696, 3.303], [8.886, 6.913, 11.264], [10.225, 7.991, 1.508], [4.791, 1.446, 10.638], [7.135, 0.214, 7.636], [8.64, 8.983, 8.256], [3.842, 1.471, 6.612], [5.487, 6.803, 9.634], [6.97, 10.486, 9.035], [11.609, 4.455, 11.582], [3.127, 3.252, 10.77], [3.197, 10.359, 10.398], [0.15, 9.904, 7.354], [8.132, 8.679, 6.062], [1.895, 5.051, 2.058], [7.378, 2.786, 0.573], [11.321, 10.044, 4.306], [4.312, 8.037, 7.969], [5.4, 1.721, 8.353], [9.534, 3.608, 10.698], [7.439, 0.812, 5.289], [3.938, 5.196, 6.906], [12.225, 8.107, 10.547], [1.5, 2.782, 9.126], [9.381, 0.524, 8.174], [3.539, 6.698, 12.226], [8.979, 6.704, 8.986], [1.805, 2.598, 6.858], [10.215, 8.162, 5.22], [11.528, 0.165, 10.952], [9.916, 3.971, 6.349], [3.04, 0.05, 11.731], [3.419, 11.03, 1.483], [8.996, 9.215, 11.957], [3.686, 5.425, 10.329], [1.374, 3.507, 0.206], [11.109, 6.691, 12.017], [3.611, 11.377, 6.771], [10.875, 10.105, 10.703], [4.575, 2.535, 4.614], [5.909, 3.872, 7.505], [9.449, 1.292, 10.365], [2.071, 4.587, 5.714], [0.186, 0.945, 6.572], [2.679, 3.574, 3.743], [12.198, 4.52, 9.328], [0.373, 6.708, 8.675], [9.988, 4.621, 8.595], [10.224, 1.572, 6.265], [0.758, 11.163, 5.45], [8.3, 5.012, 4.884], [3.053, 8.047, 4.352], [1.906, 11.082, 8.42], [0.508, 0.652, 8.962], [5.487, 7.877, 11.793], [2.679, 6.476, 8.531], [10.359, 10.56, 8.424], [12.167, 8.7, 2.593], [0.984, 1.105, 0.145], [9.952, 6.515, 3.509], [4.704, 10.239, 8.529], [4.734, 7.137, 5.822], [1.207, 6.718, 5.146], [6.709, 3.17, 5.329], [12.01, 7.688, 6.685], [7.289, 0.934, 11.42], [2.989, 10.57, 4.599], [9.747, 11.62, 3.631]]}}, "notes_on_the_results": {"known_limit": "A later test found that the cells of amorphous Si₆₄H₂₄C₁₂ at 2.079 g/cm³ (a packing of 92) have partly unmixed. On average, Si is 92% of the atoms in a cell's richer half and 42% in the other, where a random mix would give about 71% and 57%. The means over the cells may therefore depend on their size, and needn't be a uniform film's. "}, "run_times": ["melt and quenches on learned NEPs in LAMMPS, and an anneal on PET-MAD-S 1.6, 6 runs (116 to 117 atoms): 2,950 to 6,928 s each on 4 vCPUs (AMD EPYC, Intel Xeon).", "r²SCAN+rVV10 relaxation in VASP, 6 runs (116 to 117 atoms): 490 to 1,920 s each on 16 vCPUs (AMD EPYC, Intel Xeon).", "r²SCAN response to a field in VASP, 2 runs (117 atoms): 2,013 to 3,257 s each on 16 vCPUs (AMD EPYC).", "r²SCAN+rVV10 force constants in VASP, 2 runs (117 atoms): 991 to 1,248 s each on 16 vCPUs (AMD EPYC).", "r²SCAN+rVV10 elastic constants in VASP, 6 runs (116 to 117 atoms): 1,071 to 1,768 s each on 16 vCPUs (AMD EPYC).", "HSE06 levels in VASP, 4 runs (116 to 117 atoms): 95 to 180 s each on 16 vCPUs (AMD EPYC, Intel Xeon).", "r²SCAN optical spectrum in VASP, 4 runs (116 to 117 atoms): 366 to 781 s each on 16 vCPUs (AMD EPYC, Intel Xeon).", "r²SCAN response to a field in VASP, with no result, 2 runs: 57 to 100 s each on 16 vCPUs (AMD EPYC, Intel Xeon)."]}